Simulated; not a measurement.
{"formula": "CeB4O6(OH)2Cl", "space_group": "Cc", "property": "piezoelectric response", "method": {"name": "r²SCAN+U (U = 1 eV on Ce), from the Berry phases and stresses of strained cells, the Born charges and the vibrations at Γ, at 0 K, with those charges from Berry phases, and with the electronic permittivity in HSE06, in its magnetic order", "program": "dft", "known_error": "In our tests of r²SCAN on three crystals like wurtzite, d₃₃ was 2 to 20% from the measured one, and a soft crystal's coefficients, or those whose electrons' and atoms' parts largely cancel, can be much further off; none of those tests was on a magnet."}, "notes": ["Perturbation theory here doesn't take r²SCAN with spin, so the electronic permittivity, on which k² and g rest in part, is HSE06's. In our tests HSE06's electronic permittivity was 5% below the measured one in MnO, and 7 to 25% below PBEsol+U's in four oxides. The H nuclei's zero-point motion is left out, and can change the response greatly where a hydrogen bond is short or a group of atoms turns easily.", "The coefficients are the independent ones of one domain, in Voigt's notation, with x along a and y in the plane of a and b. e is for a held strain, and d for a free crystal. Both change sign in the inverted crystal.", "The remaining notes are on the crystal's structure and ground state.", "In our tests on UO₂, CeO₂ and CeF₃, the gap in r²SCAN+U was about 1 to 3 eV too narrow (against the measured gaps in Chen and Kaltsoyannis, J. Phys. Chem. C 126, 11426, 2022; Lukens et al., Chemical Science, 2023; and Itoh et al., Journal of Luminescence, 2009).", "r²SCAN+U can choose the wrong magnetic order, or give one to a crystal that really has none."], "caution": "The crystal's structure or ground state is in some doubt; see the notes after the results.", "values": {"largest_longitudinal_e_C_per_m2": 0.22, "largest_longitudinal_d_pC_per_N": 2.7, "largest_shear_d_pC_per_N": 4.8, "size_of_hydrostatic_d_pC_per_N": 1.2, "largest_longitudinal_g_mV_m_per_N": 42.4, "largest_thickness_coupling_k2_percent": 0.7, "largest_shear_thickness_coupling_k2_percent": 1.4, "largest_clamped_film_e31f_C_per_m2": 0.22, "largest_harvesting_figure_GPa": 0.69, "e_C_per_m2": {"e11": 0.1, "e12": -0.06, "e13": -0.18, "e15": 0.1, "e24": 0.01, "e26": 0.0, "e31": -0.03, "e32": -0.12, "e33": 0.15, "e35": -0.03}, "d_pC_per_N": {"d11": 0.7, "d12": -0.2, "d13": -1.6, "d15": 3.9, "d24": 0.2, "d26": 0.0, "d31": -0.2, "d32": -0.8, "d33": 1.5, "d35": -1.0}, "elastic_constants_GPa": {"C11": 210, "C12": 40.8, "C13": 34.5, "C22": 212, "C23": 38.4, "C33": 120, "C44": 26.8, "C55": 25.1, "C66": 77.0, "C15": 4.2, "C25": 0.6, "C35": -2.6, "C46": -1.8}}, "structure": {"cell": {"a": 6.514, "b": 11.227, "c": 9.753, "beta": 105.06}, "sites": [["Ce", "4a", 0, 0.2058, 0], ["H", "4a", 0.0647, -0.008, 0.1945], ["H", "4a", 0.198, 0.2072, 0.657], ["B", "4a", 0.1538, 0.0955, 0.3708], ["B", "4a", 0.3134, 0.4459, 0.9194], ["B", "4a", 0.3996, 0.2435, 0.8476], ["B", "4a", 0.4702, 0.0333, 0.9374], ["O", "4a", 0.0162, 0.0161, 0.4306], ["O", "4a", 0.1102, 0.0736, 0.2161], ["O", "4a", 0.1159, 0.2179, 0.3995], ["O", "4a", 0.1872, 0.4631, 0.4506], ["O", "4a", 0.2457, 0.3346, 0.8773], ["O", "4a", 0.3487, 0.2233, 0.6936], ["O", "4a", 0.3534, 0.1352, 0.9205], ["O", "4a", 0.3786, 0.0748, 0.442], ["Cl", "4a", 0.3639, 0.3243, 0.193]], "relaxed_in": "r²SCAN+U (U = 1 eV on Ce)", "starting_structure": "a measured one from the Crystallography Open Database"}, "ground_state": {"method": "r²SCAN+U", "program": "dft", "energy_above_hull_meV_per_atom": 0, "magnetic_order": "ferromagnetic", "kind_of_order_is_decided_in_this_method": false}, "notes_on_the_results": {"notes": ["The longitudinal e is largest in size along (x, y, z) = (−0.44, 0.00, 0.90), at +0.22 C/m². Of that, +0.04 comes from the electrons with the atoms held, and +0.18 from the atoms' shifts, to which the vibration at 149 cm⁻¹ (49% O and 39% Ce, by kinetic energy) gives +0.41.", "A plate's most nearly longitudinal thickness vibration has a coupling k² of up to 0.7%, with the plate's normal along (x, y, z) = (−0.43, 0.00, 0.90). Along it, the static permittivity with the cell held is 7.0, and the stiffness against stretching is 114 GPa. A shear thickness vibration's k² is up to 1.4%, with the normal along (x, y, z) = (−0.88, 0.00, 0.47). Its motion is along (x, y, z) = (0.18, 0.00, 0.98), with an e of 0.21 C/m² in size and a stiffness at zero field of 43.9 GPa. The static permittivity along that normal is 7.6.", "In a film that its substrate holds in the plane, the transverse coefficient e₃₁,f, which is the charge on its faces for a stretch in the plane, is up to 0.22 C/m² in size, with the film's normal along (x, y, z) = (0.98, 0.00, 0.17). With that normal, e₃₁,f is −0.22 C/m² for a stretch along (x, y, z) = (−0.17, 0.00, 0.98), against −0.12 for one across that. Of the −0.22, +0.15 comes from the electrons with the atoms held, and −0.37 from the atoms' shifts. The harvesting figure e₃₁,f²/ε is up to 0.69 GPa, with the normal along (x, y, z) = (0.98, 0.00, 0.18), where the film's relative permittivity is 7.8.", "In size, the largest longitudinal d is 2.7 pC/N, along (x, y, z) = (−0.56, 0.00, 0.83). The largest voltage coefficient g of a plate with electrodes on its faces, which is d over the free crystal's permittivity, both along its normal, is 42.4 mV m/N, along (x, y, z) = (−0.53, 0.00, 0.85). The largest shear coefficient of any cut is 4.8 pC/N in size, with the field along (x, y, z) = (−0.95, 0.00, 0.31), and the shear in a plane that contains the field. The hydrostatic coefficient, which is the polarisation that an equal pressure on all sides gives, is 1.2 pC/N in size.", "For comparison, the crystal was relaxed again and calculated wholly in PBEsol, with a U of 4 eV on Ce. Its volume there is 1.0% smaller. Its gap on the k-mesh is then 4.00 eV. That gives a largest longitudinal e of 0.23 C/m² and d of 3.0 pC/N. That relaxation, and any run in PBEsol with phonons or Berry phases, count in this record's times, but not in its values.", "The remaining notes are on the crystal's structure and ground state.", "The magnetic order is undecided, since the lowest states are too close to rank with confidence."]}, "run_times": {"this_property": ["r²SCAN+U finite-difference Γ-point phonons with their ground state (32 atoms, 45 k-points, spin-polarised): 2.6 h on 16 vCPUs (Intel Xeon).", "r²SCAN+U single point with Berry-phase polarisation, 106 runs (32 atoms, spin-polarised): from 2.2 min (48 k-points) to 10 min (75 k-points) on 16 vCPUs, summing to 11 h.", "HSE06 single point (32 atoms, 12 k-points, spin-polarised): 16 min on 16 vCPUs (Intel Xeon).", "HSE06 DFPT permittivity and Born charges with their ground state (32 atoms, 12 k-points, spin-polarised): 34 min on 32 vCPUs (Intel Xeon).", "PBEsol+U single point, 2 runs (32 atoms, 24 k-points, spin-polarised): 44 s to 5.5 min each on 4 vCPUs (AMD EPYC).", "PBEsol+U single point (32 atoms, 135 k-points, spin-polarised): 75 s on 16 vCPUs (AMD EPYC).", "PBEsol+U search for the lowest filling of the orbitals (32 atoms, 12 k-points, spin-polarised, light settings): 2.0 min on 4 vCPUs (AMD EPYC).", "PBEsol+U relaxation (32 atoms, 24 k-points, spin-polarised, 9 steps): 1.9 min on 16 vCPUs (AMD EPYC).", "PBEsol+U single point with band energies, 2 runs (32 atoms, 135 k-points, spin-polarised): 57 s (bands at 30 k-points) and 77 s (bands at 87 k-points) on 16 vCPUs (AMD EPYC).", "PBEsol+U DFPT Γ-point phonons, permittivity and Born charges with their ground state (32 atoms, 24 k-points, 64-point k-mesh for the field's response in a reduced basis, spin-polarised): 48 min on 16 vCPUs (Intel Xeon).", "PBEsol+U single point with Berry-phase polarisation, 9 runs (32 atoms, 48 k-points, spin-polarised): 70 s to 3.2 min each on 16 vCPUs (Intel Xeon), summing to 20 min.", "Together these used 253 vCPU-hours."]}}